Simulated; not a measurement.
{"formula": "HgZnS2", "space_group": "P-4m2", "property": "self-trapping of a carrier as a small polaron", "of": {"carrier": "hole"}, "method": {"name": "r²SCAN supercell at one k-point, searched from several distortions in PBEsol, with the carrier's self-interaction avoided by taking its energy from an orbital of the distorted, neutral cell and its forces from a run with a twentieth of it", "program": "VASP 6.6.1, with our DFT code for the permittivities", "known_error": "In 34 cases in oxides and halides, of which only three were free holes, it agreed with measurement on whether a carrier traps itself."}, "notes": ["The values leave out spin–orbit coupling."], "caution": "Some of these results are doubtful; see the notes after them.", "values": {"trapping_energy_eV": 0.0}, "structure": {"cell": {"a": 3.963, "c": 5.744}, "sites": [["Hg", "1a", 0, 0, 0], ["Zn", "1c", 0.5, 0.5, 0.5], ["S", "2g", 0, 0.5, 0.28]], "relaxed_in": "r²SCAN", "starting_structure": "a calculated one from the Open Quantum Materials Database"}, "ground_state": {"method": "r²SCAN", "program": "our DFT code", "energy_above_hull_meV_per_atom": 34, "magnetic_order": "none"}, "notes_on_the_results": {"notes": ["The supercell has 48 atoms, and its images lie 10.6 Å apart. In that cell, at one mean-value k-point, away from Γ, VASP relaxed three starting distortions with PBEsol, in which none bound the hole, and then the likeliest of them with r²SCAN. In r²SCAN, at that k-point, the undistorted cell's highest filled orbital is 70% on S, 20% on Hg and 10% on Zn, counting only what lies within spheres about the atoms.", "No self-trapped hole was found. From the likeliest starting structure it spread too far to count as localised in both functionals, even when the forces that it exerts on the atoms were artificially increased. So the trapping energy is given as 0. A large polaron, wider than the cell, isn't ruled out.", "A starting distortion around a single atom was calculated for S, and for no other element. The valence-band top is mixed with Hg's 5d levels, which r²SCAN puts too high. That favours a free hole, so a hole that would trap itself may have been missed.", "The remaining notes are on the crystal's structure and ground state.", "Learned potentials relaxed some other structures of this formula and put them higher, and DFT didn't calculate them, so one may still be lower.", "Without spin–orbit coupling, a narrow gap in r²SCAN of a compound of Sb, Te, Hg or Tl can be too wide as well as too narrow."]}, "run_times": {"this_property": ["Our DFT code, r²SCAN single point (4 atoms, 96 k-points): 6 s on 4 vCPUs (AMD EPYC).", "Our DFT code, r²SCAN DFPT Γ-point phonons, permittivity and Born charges with their ground state (4 atoms, 256 k-points, 864-point k-mesh for the density and further k-points of its own for the field's response): 69 s on 4 vCPUs (AMD EPYC).", "pydefect, finite-size charge corrections, 2 runs: 2 to 3 s each on 4 vCPUs (AMD EPYC)."]}}